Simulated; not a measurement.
{"formula": "Ba3Ga4Ge2", "space_group": "C2/m", "property": "orbital make-up of the electronic states", "method": {"name": "r²SCAN, with Löwdin's projections of the states", "program": "our DFT code", "known_error": "In our tests on 61 crystals, our DFT code and VASP agreed within 0.05 eV on a centre and 1 point on a share nine times in ten, but another choice of orbitals often changes a share by 10 to 60% of itself, and typically moves a centre by 0.1 eV, or by 0.3 for an early metal's d and 0.7 for a metal's p."}, "notes": ["Our DFT code projects the states on free atoms' orbitals, made orthogonal by Löwdin's method, and our own script averages over energy, so counts and shares are approximate.", "A shell's centre is the mean energy of the middle 80% of its filled states, over all its element's atoms, and its marks are the means around their 10% and 90% points. Its count includes its share of the bonds, so a formally empty shell has one too.", "Energies are from the Fermi level, and states are counted down to −17 eV. A shell may have gaps between its marks, so its centre is a mean and needn't be a level. Weight in a distant band can pull a mark far out, and the centre too.", "Densities of states are of both spins, and are converged to about 5%, except beside narrow peaks and in dips. Those at the Fermi level are averaged over about 0.1 eV, so beside a steep edge they take in its tail.", "The rest of the states lies in shells that aren't named, such as most elements' outer s, or in no orbital, as between the atoms. Most metals' empty p shells aren't projected on, so their neighbours' counts and shares take in part of that weight.", "The empty d shell of Ba is projected on for the shares, and not for the counts.", "The d shell of Ba is wide enough to take in part of the neighbours' states, so its weight at the Fermi level can be too high.", "These states are calculated without spin–orbit coupling, which would split Ba 5p."], "structure": {"cell": {"a": 12.732, "b": 4.365, "c": 9.119, "beta": 92.16}, "sites": [["Ba", "2a", 0, 0, 0], ["Ba", "4i", 0.3296, 0, 0.3346], ["Ga", "4i", 0.0498, 0, 0.3865], ["Ga", "4i", 0.2722, 0, 0.9448], ["Ge", "4i", 0.387, 0, 0.7224]], "relaxed_in": "r²SCAN", "starting_structure": "a calculated one from the Alexandria database"}, "values": {"filled_shells": {"Ba 5p": {"electrons_per_atom": 6.0, "centre_eV": -13.81, "lower_mark_eV": -14.0, "upper_mark_eV": -13.2}, "Ga 4s": {"electrons_per_atom": 1.2, "centre_eV": -6.7, "lower_mark_eV": -9.5, "upper_mark_eV": -3.4}, "Ga 4p": {"electrons_per_atom": 2.6, "centre_eV": -2.63, "lower_mark_eV": -8.8, "upper_mark_eV": -0.5}, "Ge 4s": {"electrons_per_atom": 1.4, "centre_eV": -8.66, "lower_mark_eV": -10.0, "upper_mark_eV": -4.8}, "Ge 4p": {"electrons_per_atom": 3.3, "centre_eV": -2.52, "lower_mark_eV": -6.7, "upper_mark_eV": -0.9}}, "states_at_the_fermi_level_per_eV_per_atom": 0.39, "mean_states_per_eV_per_atom_in_ranges_from_the_fermi_level": {"−1.5 to 0 eV": 0.45, "−0.3 to 0 eV": 0.35, "0 to 0.3 eV": 0.38, "0 to 1.5 eV": 0.41}, "shares_at_the_fermi_level_percent": {"Ba 5d": 53, "Ga 4p": 31, "Ge 4p": 10, "Ga 4s": 2, "Ge 4s": 1, "the rest": 3}, "states_at_the_fermi_level_per_eV_per_atom_of_its_element": {"Ba 5d": 0.61, "Ga 4s": 0.018, "Ga 4p": 0.27, "Ge 4s": 0.017, "Ge 4p": 0.17}}, "ground_state": {"method": "r²SCAN", "program": "our DFT code", "energy_above_hull_meV_per_atom": 0, "magnetic_order": "none"}, "notes_on_the_results": {"notes": ["Within 1.5 eV of the Fermi level the density of states, per eV and atom and averaged over about 0.1 eV, is highest (0.82) at the lower end of that range. Within 1.5 eV of the Fermi level it is lowest (0.33) at −0.20 eV."]}, "run_times": {"this_property": ["Our DFT code, r²SCAN single point with density of states, 2 runs (9 atoms, 324 k-points, 2,048-point k-mesh for the density of states): 60 s each on 16 vCPUs (AMD EPYC).", "Of these, the runs added for the analysis of the shells (methods run: r²SCAN) used 16 vCPU-minutes.", "Of these, the runs added for the analysis of the Fermi level (methods run: r²SCAN) used 16 vCPU-minutes.", "A calculation may also rest on runs that weren't added for it."]}}